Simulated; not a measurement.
{"formula": "V6MnFe5", "space_group": "Immm", "property": "magnetic moments under pressure", "method": {"name": "r²SCAN, from cells of slightly less and more volume with the shape and atoms relaxed, at 0 K", "program": "dft", "known_error": "In our tests of r²SCAN on three strongly magnetic metals, the net moment's fall with pressure was within 12% of the measured one in two of them, but three times too small in YFe₂, and in 29 crystals whose d ln m/d ln V was 1 or more, another meta-GGA found no magnetic order in half, and typically differed by a factor of two in the rest."}, "notes": ["r²SCAN can give V, Cr or Mn moments that are too large, or that the real metal lacks, and may then make it far too soft. In one test, on ten metals in which a third or more of the atoms were of those elements and had at least 1 μB, three bulk moduli were 24 to 43% below the measured ones, and the rest within 18%.", "The remaining notes are on the crystal's structure and ground state.", "r²SCAN puts the magnetic metals Cr, Fe and Co too low in energy beside many of their compounds, so one that has been made can seem unstable, most of all where that element is among its competing phases.", "r²SCAN can give a metal moments that are too large, or that the real one lacks, and can choose the wrong order.", "r²SCAN's large moments on V made several metals' volumes over 5% too large in our tests."], "structure": {"cell": {"a": 4.178, "b": 5.909, "c": 12.533}, "sites": [["V", "4g", 0, 0.2516, 0], ["V", "8l", 0, 0.2492, 0.3326], ["Mn", "2b", 0, 0.5, 0.5], ["Fe", "2c", 0.5, 0.5, 0], ["Fe", "4i", 0, 0, 0.166], ["Fe", "4j", 0.5, 0, 0.3332]], "relaxed_in": "r²SCAN", "starting_structure": "a calculated one from the Alexandria database"}, "values": {"log_moment_slope_with_log_volume": 1.97, "hydrostatic_bulk_modulus_GPa": 112}, "ground_state": {"method": "r²SCAN", "program": "dft", "energy_above_hull_meV_per_atom": 43, "magnetic_order": "ferrimagnetic"}, "notes_on_the_results": {"notes": ["With 2% less and more volume (steps of 0.02 in ln V), and the shape and atoms relaxed, in the same magnetic order, the pressure changes by +2.28 and −2.21 GPa, which is a bulk modulus of 112 GPa. Each 1% of volume changes a by 0.34%, b by 0.33% and c by 0.33%.", "The integral of the spin density's size, which is 2.30 μB per atom, changes by −4.17% when squeezed and by +3.69% when stretched, so d ln m/d ln V is 1.97. The net moment changes by −0.010 and +0.027 μB per formula unit."]}, "run_times": {"this_property": ["r²SCAN relaxation in a fixed cell, 6 runs (12 atoms, 560 k-points, spin-polarised): from 13 s (2 steps) to 72 s (3 steps) on 16 vCPUs, summing to 4.3 min."]}}